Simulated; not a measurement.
{"formula": "NbV2Al4", "space_group": "I4/mmm", "property": "magnetic ground state among collinear orders", "method": {"name": "r²SCAN", "program": "dft", "known_error": "On metals of V to Ni other than oxides and halides in our tests, it told rightly whether a magnet has a net moment or is an antiferromagnet in 82 of 96, made strong magnets' net moments 14% too large on average, and gave moments to 13 of 22 that have no magnetic order. Its competing phases and elements may have used any of our builds. Put on one zero, their energies agreed within 0.13 meV per atom in nine of ten, but about one magnetic run in fifty ended in another state."}, "notes": ["The moments are spins alone, and a site's is that within a sphere whose radius is about 0.4 of its atom's shortest bond.", "Plain r²SCAN's moments in the antiferromagnetic metals that we tested were about right where the measured ones are large, but 1 to 2 μB too high where those are about 2 μB or less. Plain r²SCAN also gives moments, small or large, to many metals that have no magnetic order."], "caution": "Some of these results are doubtful; see the notes after them.", "values": {"magnetic_order": "antiferromagnetic", "kind_of_order_is_decided_in_this_method": true, "net_moment_μB_per_formula_unit": 0.0, "site_moments_μB": {"V": [1.53, -1.53]}, "list_of_orders": [{"order": "the ground state's order (spins opposed in all of the V–V pairs at 2.52 Å and none at 4.57 Å)", "energy_meV_per_magnetic_atom": -163}, {"order": "spins opposed in all of the V–V pairs at 2.52 Å and half at 4.57 Å (1.2 μB on V)", "energy_meV_per_magnetic_atom": -72}, {"order": "spins opposed in half of the V–V pairs at 2.52 Å and half at 4.57 Å (0.6 μB on V)", "energy_meV_per_magnetic_atom": -14.5}, {"order": "spins opposed in half of the V–V pairs at 2.52 Å and half at 4.57 Å (0.5 μB on V)", "energy_meV_per_magnetic_atom": -7.9}, {"order": "parallel spins (0.2 μB on V)", "energy_meV_per_magnetic_atom": 0}]}, "structure": {"cell": {"a": 6.477, "c": 5.116}, "sites": [["Nb", "2a", 0, 0, 0], ["V", "4d", 0, 0.5, 0.25], ["Al", "8h", 0.3009, 0.3009, 0]], "relaxed_in": "r²SCAN", "starting_structure": "a calculated one from the Alexandria database"}, "ground_state": {"method": "r²SCAN", "program": "dft", "energy_above_hull_meV_per_atom": 34}, "notes_on_the_results": {"notes": ["By their coarse meshes of k-points, the list's energies can be several meV off.", "Spins are opposed in all of the V–V pairs at 2.56 Å. The spins form alternating (001) layers, 2.6 Å apart.", "This is the lowest state found from ten collinear starts. The list's distances and energies, per V, are from rougher runs with fewer k-points, on the structure relaxed from parallel spins. With the two compared states relaxed and with the full k-points, this state lies 170 meV per V below parallel spins. The list leaves out further states, from −7.3 up."]}}